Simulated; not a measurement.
{"material": "amorphous SiO₂/largely crystalline HfO₂ with an oxide layer of 75% Ti and 25% Sn", "family": "dipole layers between amorphous silica and largely crystalline hafnia", "design": {"dopant": "Sn", "codopant": "Ti", "share": 75}, "added_cations_1e14_per_cm2": {"Sn": 1.81, "Ti": 5.44}, "method": "Learned potentials made this structure. NEP89 quenched the two films, and PET-MAD relaxed them, and then, with every mass set to 25 u, melted the middle of the stack at 5000 K, held it at 3200 K for 4.5 ps, cooled it to 1400 K in 9 ps and then to 100 K, and relaxed it. r²SCAN at 500 eV (PAW, Γ point, dipole correction) then relaxed it for up to 12 steps, towards 0.12 eV/Å. Atoms tagged 0 stayed where the potentials put them, and those tagged 2 moved as one body. The undoped stacks' and crystalline oxides' values were calculated beforehand in the DFT code, with the same PAW files. A threshold shift is the vacuum step of a blank, which is the same stack with a layer of HfO₂, less this stack's.", "check_against_measurements": "This method missed its check: for six elements, differences between mean shifts were 0.32 V off, where 0.25 was allowed and predicting no change gives 0.44. That supports a large change's direction, and not its size. The other quantities are unchecked. No measured shift was compared for Sn. Measured with Ti alone, in other stacks: about +0.25 V for 1 nm of its oxide (Maeng et al., Applied Physics Letters 96, 082905, 2010).", "limits": "There is no silicon channel, gate metal or fixed charge, and the layer was put at the interface by hand. The potentials have no explicit long-range electrostatics. PET-MAD's energies favour large dipoles more than r²SCAN's do, so it probably exaggerates differences between layers. The slab's free faces can set its gap. The melt's height is fixed by an assumed volume for each oxide, which the added thickness mostly repeats.", "note": "This is one small glass. Its step scatters from glass to glass by 0.6 to 1.2 V, depending on the layer, so only the mean of many is a prediction. A state's shares are as the DFT code divides it among the atoms, and another division would give other shares.", "zero_of_the_shifts": "The blank only adds HfO₂ to HfO₂, which should shift nothing, yet its vacuum step lies 0.26 ± 0.05 V from that of the stack with no layer, for an unknown cause. So the zero of these shifts is unsure by about that much, and those from the blank were mostly more negative than the measured ones. This layer's mean shift is negative from the blank and positive from the stack with no layer, so the calculation doesn't show which way it moves a threshold.", "threshold_shift_of_all_cells_V": {"mean": -0.15, "standard_error": 0.065, "cells": 123, "mean_from_the_stack_with_no_layer": 0.126}, "r2SCAN": {"vacuum_step_hafnia_less_silica_eV": -2.014, "slab_gap_eV": 2.878, "highest_filled_state_shares": {"Si": 0.0, "O": 0.95, "Hf": 0.03, "Ti": 0.02, "Sn": 0.01}, "lowest_empty_state_shares": {"Si": 0.0, "O": 0.2, "Hf": 0.02, "Ti": 0.77, "Sn": 0.0}, "threshold_shift_V": 0.409, "largest_force_left_eV_per_angstrom": 0.096, "dopants": {"Sn": {"effective_coordination_number": 5.2, "oxygen_bond_angstrom": 2.058, "share_of_its_oxygens_on_Si": 0.18, "share_of_its_oxygens_on_Hf": 0.55}, "Ti": {"effective_coordination_number": 4.16, "oxygen_bond_angstrom": 1.854, "share_of_its_oxygens_on_Si": 0.33, "share_of_its_oxygens_on_Hf": 0.5}}, "Si_O_Si_bridges": 42, "oxygens_on_one_Si": 12, "O_O_bonds": 0}, "structure_from_the_learned_potentials": {"cell_angstrom": [10.5, 10.5, 29.0], "elements": "Si Si O O Si O O Si O Si Si Si O O O O Si Si O O O O Si O O O O O Si O Si O O O O O Si O Si O Si O O O O O O O O O Si O Si Si Si Si O Si O O O O O Si Si O O O O O O Si O Hf O Hf O O O O O O O O O Hf O Hf Hf O O O O O O Hf Hf O Hf Hf O O O O O O Hf Hf O Hf Hf Hf O O Hf O Hf O O Hf O Hf O O Hf Hf O Hf O O O O O O Hf O O O O Hf O Hf O O Ti O O O O O O O Ti Ti O O O O O Ti O Sn O O Ti O Sn Ti", "tags": "011000010001101000101101010110100101011010111000000101110001111011010101222121111121211212211212111121122221112122212222222212112221112211221111111111111111111111111111", "positions_angstrom": [[4.136, 7.156, 6.332], [6.55, 9.247, 11.999], [7.758, 2.16, 10.83], [8.192, 3.64, 8.65], [0.783, 10.255, 5.984], [3.46, 0.611, 9.016], [5.888, 6.121, 8.55], [5.068, 3.705, 12.592], [10.328, 5.417, 7.929], [1.398, 2.364, 6.477], [1.23, 7.497, 5.903], [5.857, 5.152, 15.16], [7.397, 9.954, 13.163], [1.045, 3.868, 6.053], [2.841, 2.843, 10.173], [9.166, 0.664, 8.849], [3.33, 0.616, 7.408], [4.938, 7.411, 8.947], [5.865, 4.7, 13.588], [4.761, 0.127, 6.869], [3.286, 0.819, 11.73], [7.235, 8.515, 15.72], [5.347, 4.935, 7.528], [1.436, 9.086, 18.725], [4.253, 4.158, 8.438], [5.37, 8.328, 12.69], [7.31, 9.97, 7.085], [1.432, 6.547, 9.88], [9.007, 8.058, 10.806], [4.71, 5.647, 6.213], [8.642, 3.347, 10.189], [0.608, 2.029, 7.858], [0.932, 1.259, 5.348], [1.139, 0.725, 10.102], [3.703, 7.352, 7.891], [4.858, 4.359, 11.105], [5.804, 9.42, 7.153], [5.406, 2.212, 9.819], [9.63, 5.4, 12.261], [8.168, 1.87, 6.703], [0.006, 1.497, 9.259], [9.794, 10.191, 6.58], [8.932, 3.793, 15.934], [6.08, 10.498, 11.07], [1.924, 7.039, 19.766], [0.265, 6.257, 5.46], [1.03, 7.616, 7.532], [5.348, 8.243, 6.085], [2.071, 10.156, 7.002], [5.714, 8.797, 8.657], [7.937, 3.423, 7.077], [10.146, 2.781, 10.153], [8.584, 0.428, 7.327], [2.677, 1.205, 10.3], [4.324, 3.426, 9.863], [2.547, 7.084, 10.981], [6.418, 3.913, 6.9], [10.377, 4.962, 6.366], [2.784, 7.264, 5.475], [4.049, 7.339, 10.318], [9.766, 9.408, 11.247], [9.575, 6.966, 11.873], [8.675, 4.633, 11.178], [0.256, 6.779, 8.697], [6.27, 1.594, 11.053], [7.407, 8.24, 11.017], [2.973, 2.084, 6.779], [9.452, 7.52, 9.324], [0.846, 8.879, 5.133], [1.318, 2.883, 13.973], [8.918, 4.305, 6.122], [8.864, 5.287, 15.36], [3.522, 0.337, 23.803], [10.142, 7.335, 22.34], [6.008, 2.086, 22.04], [8.384, 9.839, 14.814], [6.006, 5.585, 22.047], [7.27, 5.805, 18.353], [7.39, 0.47, 19.686], [7.29, 5.858, 15.514], [0.665, 4.928, 12.272], [2.349, 7.547, 16.803], [0.757, 9.083, 22.047], [9.559, 6.461, 16.246], [0.754, 5.586, 22.053], [0.725, 7.218, 18.134], [1.962, 5.229, 17.836], [2.229, 2.086, 23.432], [8.602, 9.188, 19.705], [8.771, 3.834, 23.808], [8.731, 2.091, 21.844], [1.044, 0.198, 13.21], [1.316, 0.007, 16.582], [3.484, 2.092, 21.848], [6.983, 8.729, 18.569], [10.142, 3.835, 22.337], [3.463, 2.105, 19.706], [2.241, 5.294, 15.063], [8.646, 5.405, 19.789], [8.461, 2.173, 19.684], [6.007, 9.084, 22.044], [4.434, 5.588, 17.959], [9.958, 3.667, 20.17], [3.483, 9.083, 21.851], [3.52, 3.835, 23.806], [8.729, 5.584, 21.851], [2.228, 5.584, 23.436], [3.244, 9.104, 19.737], [4.696, 6.353, 15.158], [2.962, 9.655, 16.096], [2.228, 9.084, 23.435], [0.85, 0.533, 18.442], [8.771, 0.338, 23.798], [8.769, 7.335, 23.81], [7.477, 9.084, 23.432], [9.903, 8.785, 14.109], [10.145, 0.336, 22.331], [6.329, 3.834, 23.857], [3.479, 5.584, 21.85], [7.479, 2.086, 23.428], [3.519, 7.334, 23.805], [4.895, 0.336, 22.333], [6.332, 0.337, 23.858], [1.079, 3.834, 23.864], [3.4, 5.707, 19.726], [7.477, 5.584, 23.435], [1.906, 8.348, 11.749], [5.933, 4.011, 18.352], [1.082, 0.336, 23.858], [1.079, 7.337, 23.867], [6.329, 7.336, 23.86], [7.238, 0.566, 16.669], [9.266, 1.075, 15.246], [4.657, 3.932, 20.097], [4.891, 3.835, 22.332], [8.731, 9.081, 21.849], [1.897, 2.339, 18.272], [4.472, 7.416, 20.203], [0.757, 2.087, 22.044], [4.892, 7.333, 22.334], [4.686, 0.206, 20.147], [7.869, 7.422, 17.131], [7.336, 3.854, 20.099], [3.088, 8.448, 14.415], [0.93, 3.892, 18.814], [2.237, 0.494, 19.951], [10.191, 5.43, 18.541], [9.808, 1.931, 18.033], [2.119, 3.982, 20.117], [3.06, 6.211, 12.368], [3.593, 3.382, 13.19], [3.59, 0.63, 14.977], [0.452, 9.172, 12.648], [8.586, 2.07, 16.546], [7.458, 2.75, 17.969], [5.796, 2.273, 12.461], [9.118, 5.248, 13.778], [9.434, 7.337, 20.216], [9.911, 0.282, 20.063], [1.965, 4.442, 13.472], [5.591, 4.048, 16.265], [2.58, 1.404, 13.502], [4.952, 2.057, 18.33], [9.496, 8.488, 17.927], [4.091, 7.361, 13.537], [4.168, 9.664, 17.788], [5.958, 0.18, 18.238], [3.132, 5.926, 16.524]]}, "structure_after_r2SCAN": {"cell_angstrom": [10.5, 10.5, 29.0], "elements": "Si Si O O Si O O Si O Si Si Si O O O O Si Si O O O O Si O O O O O Si O Si O O O O O Si O Si O Si O O O O O O O O O Si O Si Si Si Si O Si O O O O O Si Si O O O O O O Si O Hf O Hf O O O O O O O O O Hf O Hf Hf O O O O O O Hf Hf O Hf Hf O O O O O O Hf Hf O Hf Hf Hf O O Hf O Hf O O Hf O Hf O O Hf Hf O Hf O O O O O O Hf O O O O Hf O Hf O O Ti O O O O O O O Ti Ti O O O O O Ti O Sn O O Ti O Sn Ti", "tags": "011000010001101000101101010110100101011010111000000101110001111011010101222121111121211212211212111121122221112122212222222212112221112211221111111111111111111111111111", "positions_angstrom": [[4.136, 7.156, 6.332], [6.505, 9.252, 11.903], [7.751, 2.131, 10.808], [8.192, 3.64, 8.65], [0.783, 10.255, 5.984], [3.46, 0.611, 9.016], [5.888, 6.121, 8.55], [5.039, 3.677, 12.54], [10.328, 5.417, 7.929], [1.398, 2.364, 6.477], [1.23, 7.497, 5.903], [5.766, 5.156, 15.038], [7.348, 9.976, 13.054], [1.045, 3.868, 6.053], [2.817, 2.83, 10.16], [9.166, 0.664, 8.849], [3.33, 0.616, 7.408], [4.938, 7.411, 8.947], [5.864, 4.692, 13.484], [4.761, 0.127, 6.869], [3.288, 0.803, 11.703], [7.028, 8.516, 15.528], [5.347, 4.935, 7.528], [1.178, 9.094, 18.538], [4.253, 4.158, 8.438], [5.329, 8.341, 12.599], [7.31, 9.97, 7.085], [1.426, 6.509, 9.855], [8.995, 8.086, 10.786], [4.71, 5.647, 6.213], [8.631, 3.328, 10.18], [0.608, 2.029, 7.858], [0.932, 1.259, 5.348], [1.125, 0.706, 10.098], [3.703, 7.352, 7.891], [4.822, 4.341, 11.071], [5.804, 9.42, 7.153], [5.403, 2.215, 9.768], [9.575, 5.41, 12.209], [8.168, 1.87, 6.703], [0.004, 1.495, 9.256], [9.794, 10.191, 6.58], [8.84, 3.859, 15.91], [6.032, 10.492, 10.97], [1.726, 7.065, 19.537], [0.265, 6.257, 5.46], [1.03, 7.616, 7.532], [5.348, 8.243, 6.085], [2.071, 10.156, 7.002], [5.714, 8.797, 8.657], [7.937, 3.423, 7.077], [10.14, 2.776, 10.158], [8.584, 0.428, 7.327], [2.66, 1.192, 10.283], [4.301, 3.403, 9.837], [2.522, 7.072, 10.941], [6.418, 3.913, 6.9], [10.377, 4.962, 6.366], [2.784, 7.264, 5.475], [4.034, 7.347, 10.311], [9.749, 9.43, 11.258], [9.524, 6.983, 11.859], [8.617, 4.627, 11.152], [0.256, 6.779, 8.697], [6.254, 1.581, 10.998], [7.39, 8.25, 10.954], [2.973, 2.084, 6.779], [9.471, 7.549, 9.318], [0.846, 8.879, 5.133], [1.258, 2.869, 13.811], [8.918, 4.305, 6.122], [8.775, 5.329, 15.296], [3.28, 0.344, 23.599], [9.9, 7.341, 22.136], [5.766, 2.092, 21.836], [8.253, 9.864, 14.734], [5.764, 5.591, 21.843], [7.078, 5.82, 18.175], [7.152, 0.485, 19.518], [7.19, 5.88, 15.396], [0.61, 4.943, 12.158], [2.13, 7.562, 16.635], [0.515, 9.09, 21.843], [9.434, 6.537, 16.174], [0.512, 5.592, 21.849], [0.465, 7.266, 17.905], [1.812, 5.208, 17.662], [1.987, 2.092, 23.228], [8.371, 9.217, 19.522], [8.529, 3.84, 23.604], [8.489, 2.097, 21.64], [1.089, 0.134, 13.247], [1.156, 0.038, 16.397], [3.242, 2.099, 21.644], [6.735, 8.742, 18.402], [9.9, 3.842, 22.132], [3.238, 2.094, 19.507], [2.079, 5.301, 14.928], [8.447, 5.411, 19.59], [8.244, 2.172, 19.495], [5.765, 9.091, 21.84], [4.267, 5.619, 17.775], [9.738, 3.655, 19.961], [3.241, 9.09, 21.647], [3.278, 3.841, 23.602], [8.487, 5.591, 21.647], [1.986, 5.59, 23.232], [2.99, 9.077, 19.541], [4.589, 6.332, 15.024], [2.79, 9.655, 15.934], [1.986, 9.09, 23.231], [0.63, 0.541, 18.237], [8.529, 0.344, 23.594], [8.527, 7.341, 23.606], [7.235, 9.09, 23.228], [9.811, 8.818, 14.11], [9.903, 0.342, 22.127], [6.087, 3.84, 23.653], [3.237, 5.591, 21.646], [7.237, 2.092, 23.224], [3.277, 7.341, 23.6], [4.653, 0.342, 22.129], [6.09, 0.343, 23.653], [0.837, 3.84, 23.659], [3.184, 5.718, 19.525], [7.235, 5.59, 23.23], [1.864, 8.316, 11.72], [5.748, 4.027, 18.203], [0.84, 0.342, 23.654], [0.837, 7.344, 23.663], [6.087, 7.342, 23.656], [7.083, 0.543, 16.531], [9.037, 1.181, 15.013], [4.43, 3.935, 19.9], [4.649, 3.841, 22.128], [8.489, 9.088, 21.645], [1.677, 2.355, 18.09], [4.256, 7.415, 20.01], [0.515, 2.093, 21.84], [4.65, 7.339, 22.13], [4.451, 0.215, 19.952], [7.627, 7.475, 16.977], [7.119, 3.868, 19.92], [3.008, 8.429, 14.294], [0.738, 3.914, 18.642], [2.017, 0.488, 19.738], [10.039, 5.453, 18.401], [9.561, 1.857, 17.834], [1.899, 3.991, 19.958], [3.022, 6.167, 12.307], [3.579, 3.373, 13.185], [3.558, 0.64, 14.927], [0.413, 9.148, 12.664], [8.376, 2.098, 16.368], [7.245, 2.752, 17.803], [5.764, 2.245, 12.41], [9.096, 5.26, 13.735], [9.217, 7.354, 19.989], [9.678, 0.292, 19.886], [1.904, 4.44, 13.339], [5.486, 4.037, 16.116], [2.578, 1.423, 13.443], [4.737, 2.052, 18.139], [9.248, 8.586, 17.723], [4.044, 7.367, 13.422], [3.965, 9.631, 17.627], [5.738, 0.19, 18.066], [2.958, 5.955, 16.371]]}, "run_times": ["melt and quench of 2 cells with the learned potential PET-MAD, 64 runs (168 atoms): 2,200 to 5,316 s each on 4 vCPUs (AMD EPYC, Intel Xeon).", "r²SCAN relaxation, 128 runs (168 atoms): 105 to 1,274 s each on 16 vCPUs (AMD EPYC, Intel Xeon).", "HSE06 single point, 4 runs (168 atoms): 670 to 1,073 s each on 16 vCPUs (AMD EPYC, Intel Xeon)."]}